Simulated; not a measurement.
{"material": "amorphous As₆Se₉₄", "nominal_atomic_percent": {"As": 6.0, "Se": 94.0}, "how_its_cells_were_made": "A learned potential (a NEP) cooled 6 melts of about 100 atoms (starting temperature 1200 K) at 0.7 K/ps, under 0.3 GPa, and another, PET-MAD, annealed them. VASP, in r²SCAN+rVV10 without spin, then relaxed each glass's atoms and volume at 0 K. The melts were cooled under a load, which was chosen to bring six trial glasses near their measured densities. So fast a quench leaves more disorder than a real glass has, and the composition may really crystallise or unmix.", "cell": "Number 6 of 6. One cell's values scatter about the glass's.", "atoms_in_the_cell": {"As": 6, "Se": 94}, "structure": {"method": "A learned potential's quench, last relaxed in r²SCAN+rVV10 by our DFT code.", "cubic_cell_side_angstrom": 14.619, "positions_angstrom": {"As": [[6.9, 4.7, 6.83], [0.43, 12.79, 5.25], [11.52, 12.45, 3.42], [14.49, 0.91, 0.05], [0.43, 5.82, 9.41], [4.89, 14.53, 1.62]], "Se": [[11.8, 13.83, 10.54], [6.08, 10.57, 9.47], [1.1, 4.06, 3.69], [9.76, 1.15, 13.08], [8.52, 2.12, 5.08], [10.65, 1.37, 5.68], [6.94, 0.85, 7.72], [6.39, 11.53, 0.76], [0.22, 0.22, 7.44], [4.77, 1.53, 7.21], [4.45, 11.22, 3.44], [10.83, 8.07, 2.51], [14.34, 1.48, 12.32], [10.23, 5.22, 10.4], [6.79, 14.46, 9.86], [0.81, 9.69, 7.06], [9.21, 5.38, 6.51], [5.81, 3.28, 3.44], [3.02, 8.35, 9.61], [12.28, 6.99, 5.67], [8.4, 10.81, 1.78], [3.11, 1.56, 1.48], [10.46, 10.57, 9.03], [12.02, 4.08, 7.9], [11.17, 10.65, 4.96], [10.73, 10.33, 11.37], [0.62, 14.15, 11.45], [11.25, 4.52, 13.74], [10.23, 7.97, 0.25], [11.45, 1.2, 9.47], [9.66, 10.25, 14.49], [13.77, 3.79, 9.49], [6.01, 6.9, 12.93], [7.5, 1.84, 12.64], [9.64, 11.97, 6.15], [1.94, 2.14, 4.73], [3.25, 5.0, 14.56], [2.8, 8.54, 11.95], [13.16, 4.77, 5.99], [14.11, 8.84, 10.94], [9.55, 5.75, 12.55], [8.81, 3.48, 9.71], [9.99, 13.65, 12.2], [7.85, 13.48, 0.07], [13.96, 11.5, 6.97], [12.48, 7.91, 7.8], [14.3, 3.3, 0.4], [13.66, 3.61, 2.64], [10.41, 4.55, 1.29], [3.68, 14.14, 6.5], [0.98, 2.37, 6.93], [5.77, 14.53, 3.89], [8.07, 0.19, 3.7], [14.19, 8.97, 4.33], [5.52, 7.1, 4.41], [3.12, 13.14, 2.56], [6.87, 4.76, 9.25], [9.01, 5.32, 4.16], [7.64, 12.32, 9.44], [4.45, 5.2, 3.56], [1.82, 5.43, 7.44], [13.75, 7.05, 12.51], [5.16, 10.39, 7.3], [2.31, 10.48, 8.87], [12.2, 0.42, 0.69], [6.43, 14.39, 13.02], [11.96, 12.8, 0.07], [5.24, 6.18, 0.41], [12.91, 11.39, 1.79], [13.92, 8.08, 14.6], [6.82, 3.0, 1.27], [2.23, 13.84, 8.27], [4.95, 8.99, 12.73], [1.5, 8.74, 0.44], [13.02, 10.66, 11.85], [3.66, 2.74, 14.1], [5.67, 6.79, 6.77], [2.97, 3.26, 10.01], [2.79, 10.5, 5.14], [3.65, 12.37, 11.75], [4.59, 9.58, 1.85], [10.48, 0.02, 7.57], [1.14, 11.05, 14.36], [13.11, 13.93, 4.49], [1.82, 4.95, 11.18], [6.92, 9.67, 5.9], [8.72, 7.55, 3.46], [0.87, 10.75, 3.63], [2.98, 14.59, 11.7], [7.6, 11.77, 5.02], [10.2, 8.39, 8.31], [3.2, 12.04, 14.07], [9.11, 2.59, 1.59], [3.87, 4.76, 8.45]]}}, "density": {"method": "The volume that VASP's r²SCAN+rVV10 gave after the learned potential's quench.", "known_error": "It was about 4% under the measured density in 32 chalcogenide glasses and films.", "g_per_cm3": 4.18}, "thermal_conductivity": {"method": "Calculated by the harmonic theory of Allen and Feldman, in r²SCAN+rVV10 without spin, by our plane-wave PAW DFT code. That relaxed the cell's atoms again at its volume, to 0.003 eV/Å, and found its force constants by perturbation theory, at 300 eV and Γ. They were interpolated to 4×4×4 wavevectors, with the long-ranged forces of the Born charges. A mode's diffusivity sums its couplings to the others by the heat flux, and we gave that sum's delta function a Gaussian's standard deviation of 0.34 meV, which is four spacings of the lower half of the modes. The modes have Bose–Einstein statistics, and the structure is frozen at every temperature. Anharmonicity, the long free paths of sound waves, any electrons' heat and a film's interfaces are left out.", "known_error": "It usually reads low, and it failed its check on changes. For about 35 chalcogenide glasses and films at room temperature, it gave a median of about 0.75 of the measured value, and 0.6 to 1.15 for eight in ten. Most bulk selenides read about 0.7, as did Ge₂Sb₂Te₅, the best-measured film, while one laboratory's films and two Te-rich glasses mostly read high. It followed the changes among bulk Ge–Ga–Se glasses, but among like tellurides it did worse than assuming none. Other temperatures are unchecked, and many such glasses soften or crystallise below 600 K.", "cautions": ["Some of these results are doubtful; see the notes after them."], "at_300_k_w_per_m_k": 0.137, "along_x_y_and_z_at_300_k_w_per_m_k": [0.134, 0.121, 0.155], "by_temperature_w_per_m_k": {"100 K": 0.126, "150 K": 0.132, "200 K": 0.135, "250 K": 0.136, "300 K": 0.137, "400 K": 0.137, "500 K": 0.138, "600 K": 0.138}, "notes_on_the_results": {"cautions": ["In this cell, some interpolated modes away from Γ are imaginary, and are left out."]}}, "dielectric_response": {"method": "Perturbation theory in r²SCAN+rVV10 by our DFT code, on one shifted k-point, with the ions' part from the harmonic modes at Γ. One soft mode can dominate that part in a cell.", "known_error": "These weren't checked against measurements, and defect levels in a quenched cell's gap can inflate them. In 99 chalcogenide cells the electronic constant was a median 6% above that of a method in VASP, and the static one 9%.", "electronic_dielectric_constant": 7.66, "static_dielectric_constant": 12.7, "mean_born_charges_e": {"As": 1.64, "Se": -0.1}}, "run_times": ["r²SCAN+rVV10 relaxation, perturbation theory with a field and Allen–Feldman sums in our DFT code (100 atoms): 1,257 s on 16 vCPUs (AMD EPYC)."]}